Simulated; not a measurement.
{"formula": "Na2BeSiS4", "space_group": "I-4", "property": "orbital make-up of the electronic states", "method": {"name": "r²SCAN, with Löwdin's projections of the states", "program": "our DFT code", "known_error": "In our tests on 61 crystals, our DFT code and VASP agreed within 0.05 eV on a centre and 1 point on a share nine times in ten, but another choice of orbitals often changes a share by 10 to 60% of itself, and typically moves a centre by 0.1 eV, or by 0.3 for an early metal's d and 0.7 for a metal's p."}, "notes": ["Our DFT code projects the states on free atoms' orbitals, made orthogonal by Löwdin's method, and our own script averages over energy, so counts and shares are approximate.", "A shell's centre is the mean energy of the middle 80% of its filled states, over all its element's atoms, and its marks are the means around their 10% and 90% points. Its count includes its share of the bonds, so a formally empty shell has one too.", "Energies are from the valence-band top, and states are counted down to −17 eV. A shell may have gaps between its marks, so its centre is a mean and needn't be a level. Weight in a distant band can pull a mark far out, and the centre too.", "The shares of the highest filled and the lowest empty state are means over any states that are degenerate with them. Those within 0.3 eV can differ, since a flatter band nearby can outweigh that state.", "The remaining notes are on the crystal's structure and ground state.", "The gap in r²SCAN is typically 20 to 30% too narrow, by our tests."], "caution": "Some of these results are doubtful; see the notes after them.", "values": {"filled_shells": {"Si 3p": {"electrons_per_atom": 2.2, "centre_eV": null, "lower_mark_eV": null, "upper_mark_eV": -2.1}, "S 3p": {"electrons_per_atom": 4.8, "centre_eV": -1.81, "lower_mark_eV": -4.7, "upper_mark_eV": -0.3}}, "shares_within_0.3_eV_of_the_valence_band_top_percent": {"S 3p": 95, "Si 3p": 1, "the rest": 4}, "shares_within_0.3_eV_of_the_conduction_band_bottom_percent": {"S 3p": 22, "Si 3p": 15, "the rest": 63}, "shares_of_the_highest_filled_state_percent": {"S 3p": 97, "the rest": 3}, "shares_of_the_lowest_empty_state_percent": {"Si 3p": 26, "S 3p": 12, "the rest": 61}}, "structure": {"cell": {"a": 6.157, "c": 8.455}, "sites": [["Na", "2a", 0, 0, 0], ["Na", "2c", 0, 0.5, 0.25], ["Be", "2b", 0, 0, 0.5], ["Si", "2d", 0, 0.5, 0.75], ["S", "8g", 0.1654, 0.254, 0.6192]], "relaxed_in": "r²SCAN", "starting_structure": "a calculated one from the Alexandria database"}, "ground_state": {"method": "r²SCAN", "program": "our DFT code", "energy_above_hull_meV_per_atom": 28, "magnetic_order": "none"}, "notes_on_the_results": {"notes": ["Part of Si 3p lies far down, among the s bands, which pull its lower mark down to −12.1 eV, and can pull its centre too, which comes out at −6.06 eV, so neither is given as a value.", "The rest of the states lies in shells that aren't named, such as most elements' outer s, or in no orbital, as between the atoms. At the conduction-band bottom it is so large that the named shells are a poor description. Most metals' empty p shells aren't projected on, so their neighbours' counts and shares take in part of that weight."]}, "run_times": {"this_property": ["Our DFT code, r²SCAN single point with density of states (8 atoms, 6×6×6 k-mesh, 13×13×13 k-mesh for the density of states): 21 s on 16 vCPUs (Intel Xeon)."]}}